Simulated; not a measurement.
{"material": "amorphous SiO₂/largely crystalline HfO₂ with an oxide layer of Tl, at 3.6×10¹⁴ cations/cm²", "family": "thinner and thicker dipole layers between amorphous silica and largely crystalline hafnia", "design": {"dopant": "Tl", "codopant": null, "share": 50, "cations": 4}, "added_cations_1e14_per_cm2": {"Tl": 3.63}, "method": "Learned potentials made this structure. NEP89 quenched the two films, and PET-MAD relaxed them, and then, with every mass set to 25 u, melted the middle of the stack at 5000 K, held it at 3200 K for 4.5 ps, cooled it to 1400 K in 9 ps and then to 100 K, and relaxed it. r²SCAN at 500 eV (PAW, Γ point, dipole correction) then relaxed it for up to 12 steps, towards 0.12 eV/Å. Atoms tagged 0 stayed where the potentials put them, and those tagged 2 moved as one body. The undoped stacks' and crystalline oxides' values were calculated beforehand in the DFT code, with the same PAW files. A threshold shift is the vacuum step of a blank, which is the same stack with a layer of HfO₂, less this stack's. The blank's layer has as many cations as this one. What HSE06 adds to the blank is taken from a blank with eight. No cell was tested for whether bonds still join the silica to the hafnia.", "check_against_measurements": "At this dose the method failed its check. With La, Al and Y, mean shifts from the blank were 0.165 V off, where predicting no shift gives 0.166, though the three came out in the measured order. From the stack with no layer, which wasn't the check's zero, they were 0.05 V off. The measured values were interpolated or scaled from other doses, and the other elements and quantities are unchecked at this one. No measured shift was compared for Tl.", "limits": "There is no silicon channel, gate metal or fixed charge, and the layer was put at the interface by hand. The potentials have no explicit long-range electrostatics. PET-MAD's energies favour large dipoles more than r²SCAN's do, so it probably exaggerates differences between layers. The slab's free faces can set its gap. The melt's height is fixed by an assumed volume for each oxide, which the added thickness mostly repeats.", "note": "This is one small glass. Its step scatters from glass to glass by 0.6 to 1.2 V, depending on the layer, so only the mean of many is a prediction. A state's shares are as the DFT code divides it among the atoms, and another division would give other shares.", "zero_of_the_shifts": "The blank only adds HfO₂ to HfO₂, which should shift nothing, yet its vacuum step lies 0.21 ± 0.05 V from that of the stack with no layer, for an unknown cause. So the zero of these shifts is unsure by about that much, and those from the blank were mostly more negative than the measured ones.", "threshold_shift_of_all_cells_V": {"mean": -0.675, "standard_error": 0.078, "cells": 127, "mean_from_the_stack_with_no_layer": -0.463}, "r2SCAN": {"vacuum_step_hafnia_less_silica_eV": -1.102, "slab_gap_eV": 3.718, "highest_filled_state_shares": {"Si": 0.02, "O": 0.64, "Hf": 0.02, "Tl": 0.32}, "lowest_empty_state_shares": {"Si": 0.01, "O": 0.39, "Hf": 0.29, "Tl": 0.32}, "threshold_shift_V": -0.158, "largest_force_left_eV_per_angstrom": 0.079, "dopants": {"Tl": {"effective_coordination_number": 3.9, "oxygen_bond_angstrom": 2.691, "share_of_its_oxygens_on_Si": 0.53, "share_of_its_oxygens_on_Hf": 0.6}}, "Si_O_Si_bridges": 47, "oxygens_on_one_Si": 3, "O_O_bonds": 0}, "structure_from_the_learned_potentials": {"cell_angstrom": [10.5, 10.5, 28.0], "elements": "Si O Si O O O O O O Si O O O O Si Si O Si O Si O O O O Si O Si Si O O Si O O Si Si Si O O O Si O Si O O O Si Si Si Si O O O O O O O O O O O Si Si O O Si O O Si O O O O O O O Hf Hf O O Hf O O O Hf O O Hf O Hf O O Hf O Hf O O Hf Hf O O Hf O O Hf O O O O Hf Hf Hf O O O O O Hf O Hf O O O O O O O O Hf Hf O O O Hf Hf Hf O O O O O O Hf Hf O O O Tl Tl Tl Tl", "tags": "000101000011010100011110011110011111011001010010000110010001110111100011112121111121212121212111112212112121222211122122222112111221221212221222111111", "positions_angstrom": [[9.522, 5.212, 6.515], [1.116, 10.161, 7.726], [8.882, 2.516, 6.509], [1.587, 9.787, 11.935], [2.77, 6.05, 5.683], [8.11, 2.993, 12.526], [8.828, 3.955, 5.732], [6.67, 3.954, 9.081], [2.35, 8.626, 5.801], [1.227, 9.735, 6.136], [9.948, 8.02, 12.377], [9.038, 5.515, 12.518], [7.623, 1.512, 6.242], [4.883, 8.015, 10.382], [9.323, 7.994, 6.455], [3.325, 4.422, 9.264], [2.025, 3.406, 5.42], [4.542, 7.228, 8.966], [2.175, 1.933, 7.471], [2.671, 0.383, 11.411], [8.455, 1.111, 10.743], [0.701, 1.868, 9.574], [2.154, 1.912, 11.714], [5.944, 7.46, 8.147], [6.15, 8.318, 6.767], [4.017, 0.357, 12.31], [8.844, 6.96, 11.782], [10.13, 7.966, 9.535], [2.738, 0.315, 9.746], [8.635, 5.38, 7.883], [1.447, 2.0, 6.014], [6.994, 9.506, 10.409], [6.108, 2.195, 10.982], [6.148, 8.482, 11.327], [7.393, 1.7, 11.829], [1.212, 2.858, 10.79], [1.71, 0.561, 5.293], [4.222, 3.111, 9.526], [5.594, 9.06, 12.727], [3.375, 7.465, 6.251], [9.518, 6.581, 5.673], [9.167, 4.04, 11.86], [7.717, 8.217, 6.347], [4.175, 5.758, 9.59], [3.365, 7.484, 7.877], [2.111, 4.739, 6.397], [1.083, 8.206, 11.914], [8.258, 4.146, 8.858], [6.875, 0.624, 7.408], [3.033, 4.495, 7.692], [9.944, 7.774, 7.961], [6.921, 0.596, 12.901], [0.154, 3.411, 11.891], [5.924, 9.937, 6.86], [8.842, 2.826, 8.106], [9.666, 9.46, 9.964], [4.935, 7.755, 5.796], [0.576, 4.932, 6.895], [10.242, 9.147, 5.767], [1.058, 7.794, 10.286], [8.299, 10.272, 9.85], [5.757, 2.686, 9.492], [5.98, 1.523, 8.4], [9.116, 6.883, 10.191], [5.313, 0.238, 13.391], [8.911, 4.217, 10.291], [7.25, 7.357, 11.88], [1.67, 0.915, 8.624], [10.326, 1.927, 6.137], [8.086, 10.448, 8.253], [1.999, 4.15, 10.168], [1.985, 7.298, 12.822], [10.179, 9.101, 16.99], [9.892, 6.431, 16.808], [1.392, 4.624, 22.702], [1.404, 10.202, 17.42], [8.397, 6.07, 21.172], [1.394, 8.841, 18.836], [8.495, 8.89, 18.933], [10.19, 7.492, 18.511], [4.607, 3.604, 18.632], [1.46, 0.987, 19.071], [6.64, 2.234, 20.696], [10.345, 2.473, 18.55], [1.385, 2.181, 22.64], [7.776, 4.317, 15.185], [3.141, 3.477, 22.279], [1.356, 6.372, 19.044], [6.642, 3.484, 22.283], [1.552, 3.424, 18.104], [4.895, 9.875, 22.699], [3.099, 2.304, 18.587], [10.139, 7.476, 20.681], [3.089, 7.63, 18.512], [8.267, 1.247, 18.935], [3.128, 1.089, 16.971], [8.589, 10.25, 17.529], [4.805, 10.235, 16.93], [6.645, 10.204, 20.886], [8.398, 9.882, 22.697], [6.426, 2.362, 18.598], [3.145, 4.948, 20.887], [4.695, 4.127, 15.668], [6.677, 7.81, 18.582], [10.142, 10.203, 20.875], [4.922, 1.013, 18.966], [3.14, 2.227, 20.691], [9.23, 3.828, 17.863], [4.895, 0.818, 21.177], [10.145, 8.73, 22.265], [1.393, 0.815, 21.164], [10.134, 2.23, 20.685], [10.231, 1.092, 17.096], [5.237, 1.902, 14.008], [8.34, 6.34, 18.965], [8.393, 2.188, 22.648], [4.895, 6.066, 21.175], [2.998, 9.063, 16.841], [3.146, 8.729, 22.269], [6.655, 7.482, 20.69], [3.149, 7.475, 20.686], [3.147, 10.2, 20.878], [4.889, 4.627, 22.707], [5.024, 10.074, 14.913], [3.291, 6.272, 17.054], [1.394, 7.434, 22.634], [4.872, 8.817, 18.475], [4.949, 5.216, 17.383], [8.279, 5.25, 16.9], [8.405, 7.438, 22.647], [6.644, 4.954, 20.893], [6.852, 9.38, 17.021], [8.393, 0.822, 21.17], [1.394, 6.061, 21.168], [6.257, 3.027, 15.338], [4.888, 2.184, 22.652], [6.54, 6.537, 16.966], [4.9, 7.434, 22.645], [8.394, 4.632, 22.704], [10.144, 4.948, 20.883], [4.964, 6.382, 19.097], [6.65, 8.732, 22.275], [10.14, 3.478, 22.275], [1.396, 9.875, 22.69], [6.312, 1.48, 16.738], [6.697, 3.961, 17.464], [3.846, 7.304, 14.1], [2.836, 2.445, 14.349], [1.332, 5.074, 15.998], [7.202, 8.095, 14.641]]}, "structure_after_r2SCAN": {"cell_angstrom": [10.5, 10.5, 28.0], "elements": "Si O Si O O O O O O Si O O O O Si Si O Si O Si O O O O Si O Si Si O O Si O O Si Si Si O O O Si O Si O O O Si Si Si Si O O O O O O O O O O O Si Si O O Si O O Si O O O O O O O Hf Hf O O Hf O O O Hf O O Hf O Hf O O Hf O Hf O O Hf Hf O O Hf O O Hf O O O O Hf Hf Hf O O O O O Hf O Hf O O O O O O O O Hf Hf O O O Hf Hf Hf O O O O O O Hf Hf O O O Tl Tl Tl Tl", "tags": "000101000011010100011110011110011111011001010010000110010001110111100011112121111121212121212111112212112121222211122122222112111221221212221222111111", "positions_angstrom": [[9.522, 5.212, 6.515], [1.116, 10.161, 7.726], [8.882, 2.516, 6.509], [1.552, 9.761, 11.917], [2.77, 6.05, 5.683], [8.129, 2.988, 12.509], [8.828, 3.955, 5.732], [6.67, 3.954, 9.081], [2.35, 8.626, 5.801], [1.227, 9.735, 6.136], [9.838, 8.055, 12.359], [9.047, 5.524, 12.484], [7.623, 1.512, 6.242], [4.851, 8.037, 10.371], [9.323, 7.994, 6.455], [3.329, 4.418, 9.26], [2.025, 3.406, 5.42], [4.542, 7.228, 8.966], [2.175, 1.933, 7.471], [2.63, 0.347, 11.347], [8.438, 1.077, 10.775], [0.686, 1.867, 9.554], [2.123, 1.872, 11.675], [5.944, 7.46, 8.147], [6.15, 8.318, 6.767], [4.043, 0.288, 12.067], [8.77, 6.961, 11.756], [10.107, 7.967, 9.536], [2.718, 0.278, 9.702], [8.635, 5.38, 7.883], [1.447, 2.0, 6.014], [7.025, 9.452, 10.394], [6.118, 2.205, 10.974], [6.124, 8.481, 11.314], [7.377, 1.7, 11.845], [1.206, 2.85, 10.766], [1.71, 0.561, 5.293], [4.222, 3.109, 9.522], [5.627, 9.106, 12.706], [3.375, 7.465, 6.251], [9.518, 6.581, 5.673], [9.171, 4.038, 11.845], [7.717, 8.217, 6.347], [4.177, 5.758, 9.592], [3.365, 7.484, 7.877], [2.111, 4.739, 6.397], [0.985, 8.206, 11.942], [8.258, 4.146, 8.858], [6.875, 0.624, 7.408], [3.033, 4.495, 7.692], [9.944, 7.774, 7.961], [6.851, 0.667, 12.96], [0.163, 3.417, 11.878], [5.924, 9.937, 6.86], [8.842, 2.826, 8.106], [9.699, 9.482, 9.944], [4.935, 7.755, 5.796], [0.576, 4.932, 6.895], [10.242, 9.147, 5.767], [1.004, 7.734, 10.333], [8.308, 10.26, 9.848], [5.757, 2.686, 9.488], [5.98, 1.523, 8.4], [9.039, 6.921, 10.167], [5.177, 0.307, 13.287], [8.93, 4.227, 10.279], [7.17, 7.299, 11.866], [1.67, 0.915, 8.624], [10.326, 1.927, 6.137], [8.086, 10.448, 8.253], [1.995, 4.145, 10.155], [1.795, 7.315, 12.956], [9.683, 9.221, 16.649], [9.443, 6.528, 16.491], [0.912, 4.73, 22.364], [0.91, 10.311, 17.07], [7.917, 6.175, 20.834], [0.906, 8.952, 18.483], [8.022, 8.996, 18.59], [9.725, 7.626, 18.178], [4.112, 3.699, 18.223], [0.976, 1.077, 18.726], [6.16, 2.339, 20.358], [9.871, 2.574, 18.227], [0.906, 2.287, 22.301], [7.486, 4.424, 14.935], [2.661, 3.582, 21.94], [0.892, 6.494, 18.716], [6.162, 3.589, 21.944], [1.038, 3.53, 17.79], [4.415, 9.981, 22.36], [2.588, 2.436, 18.248], [9.659, 7.582, 20.343], [2.595, 7.712, 18.165], [7.791, 1.304, 18.652], [2.664, 1.214, 16.641], [8.076, 10.388, 17.202], [4.33, 10.334, 16.705], [6.165, 10.309, 20.547], [7.918, 9.987, 22.358], [5.992, 2.481, 18.272], [2.665, 5.053, 20.548], [4.364, 4.3, 15.235], [6.2, 7.913, 18.253], [9.662, 10.308, 20.537], [4.474, 1.129, 18.607], [2.66, 2.332, 20.352], [8.583, 3.893, 17.801], [4.415, 0.924, 20.838], [9.665, 8.836, 21.926], [0.913, 0.921, 20.826], [9.654, 2.336, 20.347], [9.732, 1.221, 16.755], [5.002, 1.968, 13.776], [7.865, 6.456, 18.644], [7.913, 2.294, 22.31], [4.415, 6.172, 20.837], [2.536, 9.184, 16.536], [2.666, 8.834, 21.93], [6.175, 7.587, 20.352], [2.669, 7.581, 20.348], [2.667, 10.305, 20.54], [4.409, 4.733, 22.368], [4.629, 10.168, 14.714], [2.836, 6.416, 16.644], [0.915, 7.539, 22.296], [4.381, 8.909, 18.207], [4.466, 5.33, 17.014], [7.853, 5.345, 16.699], [7.925, 7.543, 22.309], [6.164, 5.06, 20.555], [6.348, 9.452, 16.746], [7.913, 0.928, 20.832], [0.914, 6.167, 20.83], [5.956, 3.172, 15.085], [4.408, 2.29, 22.314], [6.106, 6.626, 16.64], [4.42, 7.54, 22.307], [7.914, 4.738, 22.365], [9.664, 5.054, 20.544], [4.471, 6.461, 18.744], [6.17, 8.837, 21.936], [9.66, 3.583, 21.936], [0.916, 9.981, 22.351], [6.044, 1.561, 16.455], [6.191, 4.073, 17.102], [3.858, 7.451, 14.029], [2.568, 2.659, 14.253], [0.865, 5.669, 15.031], [7.324, 8.173, 14.542]]}, "run_times": ["melt and quench of 2 cells with the learned potential PET-MAD, 64 runs (150 atoms): 1,851 to 4,333 s each on 4 vCPUs (AMD EPYC, Intel Xeon).", "r²SCAN relaxation, 127 runs (150 atoms): 107 to 1,980 s each on 16 vCPUs (AMD EPYC, Intel Xeon).", "HSE06 single point, 4 runs (150 atoms): 478 to 861 s each on 16 vCPUs (AMD EPYC, Intel Xeon)."]}